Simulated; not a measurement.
{"formula": "GdYI6", "space_group": "C2", "property": "effective masses", "method": {"name": "r²SCAN+rVV10 without spin–orbit coupling or phonons, as the bare bands' conductivity masses, averaged over each edge's carriers at 300 K", "program": "The DFT code and BoltzTraP2 26.3.1"}, "notes": ["The layers lie in the ab plane.", "A carrier's mass is the harmonic mean over directions.", "The distance to the next band is the least at one k-point, among the states within 0.1 eV of the edge.", "A density-of-states mass is that of one band with both spins which would hold as many carriers.", "Spin–orbit coupling on its heavy atoms can change the masses markedly.", "The moments are held in their order, which a real crystal may have lost at 300 K. Another order, even of nearly the same energy, can halve or double a heavy mass.", "Values are capped at 50 mₑ. A heavier mass is only rough, and the interpolation's noise can make it far too light.", "Coordinates of k are in the reciprocal axes of the conventional cell.", "The remaining notes are on the crystal's structure and ground state.", "The gap of a halide in r²SCAN+rVV10 is typically 25 to 35% too narrow, by our tests.", "With spin–orbit coupling a gap in r²SCAN+rVV10 is usually too narrow, so it needn't be nearer the real one than the gap without.", "r²SCAN+rVV10 can choose the wrong magnetic order, or give one to a crystal that really has none."], "caution": "Some of these results are doubtful; see the notes after them.", "structure": {"cell": {"a": 7.535, "b": 13.038, "c": 7.435, "beta": 109.68}, "sites": [["Gd", "2a", 0, 0, 0], ["Y", "2a", 0, 0.6669, 0], ["I", "4c", 0.2401, 0.8322, 0.254], ["I", "4c", 0.2447, 0.6636, 0.7504], ["I", "4c", 0.2483, 0.0048, 0.7499]], "relaxed_in": "r²SCAN+rVV10", "starting_structure": "a calculated one from the Open Quantum Materials Database"}, "values": {"electron_mass_mₑ": "over 50", "electron_masses_by_direction_mₑ": {"at 3° from the normal to the ab plane": "over 50", "across that direction": "over 50"}, "electron_mass_within_layers_mₑ": "over 50", "electron_density_of_states_mass_mₑ": 28, "effective_density_of_conduction_states_at_300_K_per_cm3": 3.8e+21, "conduction_bottom_at": "zone-boundary point k = (0, 1, 0.5)", "distance_to_the_next_conduction_band_of_its_spin_eV": 0.02, "distance_to_the_conduction_bottom_of_the_other_spin_eV": 0.3, "hole_mass_mₑ": 1.2, "hole_masses_by_direction_mₑ": {"at 8° from the normal to the ab plane": 0.6, "at 8° from a": 1.9, "along b": 4.1}, "hole_mass_within_layers_mₑ": 2.5, "hole_density_of_states_mass_mₑ": 1.5, "effective_density_of_valence_states_at_300_K_per_cm3": 4.8e+19, "valence_top_at": "Γ", "distance_to_the_next_valence_band_of_its_spin_eV": 0.02, "distance_to_the_valence_top_of_the_other_spin_eV": 0.06}, "ground_state": {"method": "r²SCAN+rVV10", "program": "dft", "energy_above_hull_meV_per_atom": 3, "magnetic_order": "ferromagnetic", "kind_of_order_is_decided_in_this_method": false}, "notes_on_the_results": {"notes": ["Electrons, whose edge lies at the zone-boundary point k = (0, 1, 0.5): 1200 mₑ at 3° from the normal to the ab plane and 360 across that direction, with a harmonic mean of 470. Within the layers the harmonic mean is 360. Their density-of-states mass, that of one band with both spins which would hold as many carriers as all their valleys do, is 28.3 mₑ. At the edge's own wavevector, the next band of its spin lies 0.05 eV higher. Among the states within 0.1 eV of the edge, that vertical distance falls to about 0.02 eV. The other spin's edge lies about 0.30 eV higher.", "HSE06 puts the conduction bottom at zone-boundary point k = (0, 1, 0), so the electrons' masses may differ from these.", "The conduction bottom is probably gadolinium's empty 4f level, as it chiefly was in 161 of the 162 similar crystals with such heavy electrons whose edges we analysed. The electrons' masses then depend strongly on where that level falls, and in one repeat a second code's was nearly three times as heavy.", "The remaining notes are on the crystal's structure and ground state.", "The magnetic order is undecided, since the lowest states are too close to rank with confidence. The spins lie 7.4 Å or more apart and hardly couple, so they would be paramagnetic at all but the lowest temperatures."], "on_the_method": {"known_error": "We have no test on magnets or on bands as narrow as its electrons', whose masses depend strongly on the functional, and whose real carriers often hop as small polarons."}}, "run_times": {"this_property": ["r²SCAN+rVV10 single point with band energies, 6 runs (8 atoms, 150 k-points, spin-polarised): from 28 s (bands at 55 k-points) to 98 s (bands at 320 k-points) on 16 vCPUs, summing to 6.9 min.", "BoltzTraP2, band interpolation and Boltzmann transport (8 atoms, 19 bands, 613 irreducible k-points): 36 s on 4 vCPUs (Intel Xeon).", "Together these used 1.9 vCPU-hours."]}}